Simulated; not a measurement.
{"formula": "Y3C4", "space_group": "P4/mnc", "property": "pair of antisites", "of": {"defect": "C and Y on each other's sites", "ends_as": "another defect, in which an exchanged atom lies far from the site that it was given", "charge": 0}, "method": {"name": "r²SCAN supercell, relaxed in a fixed cell", "program": "dft", "known_error": "It wasn't checked against measurement; in seven tests a larger cell changed it by up to 0.34 eV, and may change it by more where the two atoms aren't neighbours or leave their sites."}, "notes": ["Two nearby atoms of unlike elements, from among C and Y, were exchanged in a supercell of 70 atoms that repeats every 8.1 Å, and all atoms were relaxed in the fixed cell.", "An element's sites are numbered in the order in which the structure lists them."], "caution": "Some of these results are doubtful; see the notes after them.", "values": {"energy_to_exchange_two_nearby_atoms_eV": 4.44}, "structure": {"cell": {"a": 8.118, "c": 16.002}, "sites": [["Y", "2a", 0, 0, 0], ["Y", "4e", 0, 0, 0.3127], ["Y", "8h", 0.202, 0.4044, 0], ["Y", "16i", 0.0998, 0.7117, 0.1466], ["C", "4e", 0, 0, 0.1573], ["C", "4e", 0, 0, 0.4595], ["C", "8g", 0.3503, 0.8503, 0.25], ["C", "8h", 0.1058, 0.6954, 0], ["C", "16i", 0.0982, 0.3064, 0.3264]], "relaxed_in": "r²SCAN", "starting_structure": "a calculated one from the Materials Project"}, "ground_state": {"method": "r²SCAN", "program": "dft", "energy_above_hull_meV_per_atom": 0, "magnetic_order": "none"}, "notes_on_the_results": {"notes": ["The cheapest pair that stays exchanged is C3–Y1 (5.06 Å), whose exchange takes 4.44 eV.", "The exchanged Y ends 2.2 Å and the exchanged C ends 1.8 Å from the site that it was given, so the energy is that of what the swap turns into, and not of a plain pair of antisites. The distances that shorten by 0.4 Å or more, to under 3.6 Å, are 1 Y–Y from 3.55 to 3.08 Å, 2 C–Y from 3.41 to 2.28 Å, 1 Y–Y from 4.69 to 3.31 Å, 1 C–C from 2.62 to 1.35 Å, 1 C–C from 2.52 to 1.37 Å, 1 Y–Y from 4.95 to 3.47 Å and 22 more, which may include new bonds. Besides, 1 C and 3 Y move by 0.6 to 2.9 Å.", "A learned potential (PET-OMat) gave DFT its first guesses, and found no other low minimum by pushing the atoms around this pair, leaving aside any in which it goes back. Also relaxed: C5–Y4 (3.67 Å), 4.30 eV higher; C1–Y2 (5.76 Å), 5.28 eV higher; C4–Y4 (4.30 Å), 5.45 eV higher. Part of that comparison is only on the relaxation's coarser k-points. C5–Y4 (2.59 Å), C2–Y2 (2.35 Å), C5–Y4 (2.61 Å), C5–Y3 (2.78 Å), C1–Y4 (2.48 Å), C4–Y4 (2.35 Å), C4–Y3 (2.49 Å), C5–Y2 (2.62 Å), C2–Y3 (2.62 Å), C4–Y1 (2.62 Å), C4–Y3 (2.63 Å), C1–Y1 (2.52 Å), C5–Y4 (2.66 Å), C3–Y4 (2.66 Å), C4–Y3 (2.56 Å), C3–Y2 (3.25 Å), C3–Y4 (2.85 Å), C1–Y2 (2.49 Å), C5–Y4 (3.30 Å), another C4–Y3 (2.49 Å), another C2–Y3 (2.62 Å), another C4–Y1 (2.62 Å), another C4–Y3 (2.63 Å), another C4–Y3 (2.56 Å), C3–Y4 (3.39 Å) and another C3–Y2 (3.25 Å) don't count, since on relaxing one of the two atoms goes back to its own site. Further pairs were relaxed only with that potential, which puts C3–Y3 (4.05 Å), C2–Y2 (3.65 Å), C2–Y1 (5.78 Å) and C1–Y1 (7.94 Å) higher, though it can misrank them, but can't rule out C4–Y4 (4.38 Å), C1–Y4 (4.83 Å), C1–Y4 (5.46 Å) and 10 more. The relaxation kept any symmetry that the pair has, which may be all that stops its atoms from going back."]}, "run_times": {"this_property": ["The learned potential PET-OMat, relaxations of a supercell with an antisite pair, 2 runs (70 atoms): 2.1 min (25 defect positions) and 3.7 min (22 defect positions) on 16 vCPUs (AMD EPYC).", "r²SCAN relaxation in a fixed cell, 26 runs (70 atoms, 16 k-points): from 57 s (7 steps) to 3.9 min (25 steps) on 16 vCPUs (AMD EPYC), summing to 56 min.", "r²SCAN single point, 4 runs (70 atoms): from 15 s (16 k-points) to 4.5 min (150 k-points) on 16 vCPUs (AMD EPYC), summing to 9.9 min.", "Together these used 19 vCPU-hours.", "Its runs, timed or not, include those on the perfect crystal."]}}